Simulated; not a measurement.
{"formula": "Ag3Hf2F14", "space_group": "P-1", "property": "band gap and magnetic moments under pressure", "method": {"name": "r²SCAN, from cells of slightly less and more volume with the shape and atoms relaxed, at 0 K", "program": "dft", "known_error": "In our tests of r²SCAN on nine mostly stiff crystals without moments, the gap's dE/d ln V was on average 1.0 eV from the measured one and its dE/dP 7 meV per GPa, though a soft crystal's error per GPa can be many times that, and those tests say nothing of a magnet's slopes."}, "notes": ["The slopes leave out spin–orbit coupling, which can change them.", "The remaining notes are on the crystal's structure and ground state.", "r²SCAN can choose the wrong magnetic order, or give one to a crystal that really has none."], "caution": "The crystal's structure or ground state is in some doubt; see the notes after the results.", "structure": {"cell": {"a": 5.635, "b": 5.688, "c": 9.214, "alpha": 87.82, "beta": 88.52, "gamma": 71.94}, "sites": [["Ag", "1a", 0, 0, 0], ["Ag", "2i", 0.1835, 0.1924, 0.6077], ["Hf", "2i", 0.4052, 0.4063, 0.2138], ["F", "1b", 0, 0, 0.5], ["F", "1e", 0.5, 0.5, 0], ["F", "2i", 0.157, 0.2852, 0.1264], ["F", "2i", 0.1591, 0.5097, 0.3899], ["F", "2i", 0.1722, 0.7639, 0.1728], ["F", "2i", 0.31, 0.8965, 0.8573], ["F", "2i", 0.3582, 0.4214, 0.712], ["F", "2i", 0.4966, 0.8599, 0.6184]], "relaxed_in": "r²SCAN", "starting_structure": "a measured one from the Crystallography Open Database"}, "values": {"gap_slope_with_pressure_meV_per_GPa": null, "gap_slope_with_log_volume_eV": null, "least_direct_gap_slope_with_log_volume_eV": null, "log_moment_slope_with_log_volume": null, "hydrostatic_bulk_modulus_GPa": null}, "ground_state": {"method": "r²SCAN", "program": "dft", "energy_above_hull_meV_per_atom": 25, "band_gap_eV": 1.0, "band_gap_with_spin_orbit_eV": 0.98, "magnetic_order": "antiferromagnetic"}, "notes_on_the_results": {"notes": ["Under pressure the structure rearranges, with atoms moving by up to 0.15 Å, so the numbers that follow may be far off, and don't count as results. With 2% less and more volume (steps of 0.02 in ln V), and the shape and atoms relaxed, in the same magnetic order, the pressure changes by +0.73 and −0.67 GPa, which is a bulk modulus of 34.8 GPa. Each 1% of volume changes a by 0.83%, b by 0.39% and c by −0.09%, and the angles too. The r²SCAN gap changes by +21 meV when squeezed and by −19 meV when stretched, so dE/d ln V is −1.00 eV and dE/dP is 28.8 meV per GPa. The least direct gap changes by +17 meV when squeezed and by −13 meV when stretched, so its dE/d ln V is −0.76 eV and its dE/dP is 21.9 meV per GPa. The integral of the spin density's size, which is 0.14 μB per atom, changes by +0.01% when squeezed and by +0.01% when stretched, so d ln m/d ln V is 0.00.", "The remaining notes are on the crystal's structure and ground state.", "The crystal's relaxation began in space group C2/m with 19 atoms in the primitive cell, and didn't keep that symmetry.", "Without a U, the gap in r²SCAN of a compound with moments on an open d shell can be several times too narrow."]}, "run_times": {"this_property": ["r²SCAN relaxation in a fixed cell, 11 runs (38 atoms, 96 k-points, spin-polarised): from 80 s (2 steps) to 2.9 min (7 steps) on 16 vCPUs (AMD EPYC), summing to 26 min.", "r²SCAN single point with band energies, 3 runs (38 atoms, 96 k-points, spin-polarised): from 72 s (bands at 49 k-points) to 94 s (bands at 80 k-points) on 16 vCPUs (AMD EPYC), summing to 4.2 min.", "Together these used 8.0 vCPU-hours."]}}